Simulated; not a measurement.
{"formula": "Sc11Ir4Sn9", "space_group": "Cmmm", "property": "Bader charges", "method": {"name": "r²SCAN, with Bader's analysis of the density", "program": "our DFT code", "known_error": "In our tests on over 100 crystals, our DFT code's and VASP's mean charges of an element differed by 0.01 e in the median, and by about 0.3 e at most, in perchlorates, where our DFT code's match a calculation with all the electrons."}, "notes": ["Sites are numbered by element in the order of the structure's list, and are given only where an element's atoms differ by 0.05 e or more.", "A Bader charge is not an oxidation state: in a salt it's usually smaller, and in an alloy it also counts how the atoms share the space.", "Our own script averages the atoms' charges, and gives any maximum of the density on a bond between two like atoms of a non-metal or metalloid to those atoms.", "Electrons between the atoms, as in an electride, count as an atom's unless the density has a maximum there.", "The values leave out spin–orbit coupling.", "The remaining notes are on the crystal's structure and ground state.", "r²SCAN can give a metal moments that are too large, or that the real one lacks, and can choose the wrong order."], "caution": "The crystal's structure or ground state is in some doubt; see the notes after the results.", "values": {"mean_charges_e": {"Sc": 1.45, "Ir": -1.93, "Sn": -0.92}, "charges_of_unlike_sites_e": {"Sc1": 1.25, "Sc2": 1.6, "Sc3": 1.26, "Sc4": 1.59, "Sc5": 1.45, "Sn1": -0.53, "Sn2": -0.96, "Sn3": -0.97}, "mean_basin_volumes_Å3": {"Sc": 12.0, "Ir": 26.2, "Sn": 29.1}}, "structure": {"cell": {"a": 13.94, "b": 21.069, "c": 3.397}, "sites": [["Sc", "2a", 0, 0, 0], ["Sc", "4g", 0.3137, 0, 0], ["Sc", "4i", 0, 0.1553, 0], ["Sc", "4i", 0, 0.3763, 0], ["Sc", "8p", 0.2413, 0.1721, 0], ["Ir", "8q", 0.1562, 0.3967, 0.5], ["Sn", "2c", 0.5, 0, 0.5], ["Sn", "8q", 0.108, 0.2626, 0.5], ["Sn", "8q", 0.1451, 0.0736, 0.5]], "relaxed_in": "r²SCAN", "starting_structure": "a calculated one from the Alexandria database"}, "ground_state": {"method": "r²SCAN", "program": "our DFT code", "energy_above_hull_meV_per_atom": 42, "magnetic_order": "antiferromagnetic", "kind_of_order_is_decided_in_this_method": false}, "notes_on_the_results": {"notes": ["The remaining notes are on the crystal's structure and ground state.", "The magnetic order is undecided, since the lowest states are too close to rank with confidence."]}, "run_times": {"this_property": ["Our DFT code, r²SCAN single point with Bader charges (48 atoms, 96 k-points, spin-polarised): 9.0 min on 16 vCPUs (Intel Xeon)."]}}